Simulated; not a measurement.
{"material": "amorphous Mg₀.₇Be₀.₃O₁ on 4H-SiC", "family": "amorphous insulators on GaN and silicon carbide", "design": {"channel": "4H-SiC", "host": "Mg", "guest": "Be", "share": 0.3, "nitrogen": 0}, "what": "one periodic stack of amorphous Mg₀.₇Be₀.₃O₁ and 4H-SiC(0001), with two interfaces", "formula": "Be19Mg45C120H24O76Si120", "method": "Quenched from the melt with the learned potential PET-MAD, and partly relaxed in r²SCAN with the channel's inner planes held. The barriers use this stack's line-up, HSE06 edges for the channel, and dielectric-dependent PBE0 edges for the vibrating glass. The channel is two mirrored halves, whose backs are capped with hydrogen and face each other across a gap.", "check_against_measurements": {"summary": "Barriers for holes were compared with 18 photoemission values from three groups, mostly of simple oxides on GaN. A change of insulator within one group's values was 0.63 eV off, against 1.03 eV for predicting no change, but among the metal oxides alone it was hardly better than predicting no change. Barriers for electrons failed the same check (1.6 eV off, no better than no change), and oxynitrides, the interface's own dipole and the other properties are unchecked.", "properties": {"barrier for holes": {"bar": "missed, with an error in a change of 0.63 eV, where 0.5 was allowed and predicting no change gives 1.03", "least_change_taken_as_resolved": "0.65 eV"}}, "failed": {"barrier for electrons": "an error in a change of 1.63 eV, against a bar of 0.50 and 1.60 for predicting no change"}}, "known_limit": "Against 12 measured cases on GaN and SiC, ten of this method's conduction edges were within about 0.8 eV, as often high as low. MgO's was about 3 eV too low, and that of an oxide of Al and Ti 1.5 eV too high. So a change in the barrier for electrons between insulators was no better than predicting none.", "caveats": ["By our own rule, a cell is partly crystallised if its cations' strongest Bragg peak is over half a perfect crystal's. Glassy ones have 0.15 to 0.4 of it, and some lie between.", "The hybrid's gaps of these glasses can miss those of real films by about 2 eV either way. Silica's is 9.9 eV against a measured 8.9 (Afanas'ev and Stesmans, 2000), and MgO's barriers on GaN are 2.3 eV for holes and 0.1 for electrons, against a measured 1.2 and 2.8 (Supardan and colleagues, 2019)."], "why_null": "On GaN, this method put the conduction edge about 3 eV too low for MgO, and 1.5 eV too high for an oxide of Al and Ti, so it gives no barrier for electrons for insulators like those.", "quench_ps": 13.8, "partly_crystallised": false, "strongest_bragg_peak_of_the_cations": 0.273, "barriers_ev": {"electrons": null, "holes": 2.883}, "r2scan_gap_at_one_k_point_ev": 2.263, "largest_force_left_ev_angstrom": 0.053, "structure_from_learned_potential": {"lattice_angstrom": [[9.228, 5.328, 0.0], [-9.228, 5.328, 0.0], [0.0, 0.0, 45.046]], "sites_fractional": [["Si", 0.0013, 0.5064, 0.6094], ["Si", 0.1701, 0.839, 0.607], ["Si", 0.9988, 0.9973, 0.6089], ["Si", 0.1681, 0.3358, 0.6086], ["Si", 0.3321, 0.6711, 0.6085], ["Si", 0.3365, 0.1728, 0.6073], ["Si", 0.4994, 0.5013, 0.608], ["Si", 0.6646, 0.8382, 0.6076], ["Si", 0.5017, 0.0064, 0.6084], ["Si", 0.6649, 0.3364, 0.6085], ["Si", 0.8316, 0.6678, 0.609], ["Si", 0.836, 0.1704, 0.6079], ["C", 0.1663, 0.6693, 0.5941], ["C", 0.3365, 0.0065, 0.5938], ["C", 0.1655, 0.167, 0.5951], ["C", 0.3338, 0.5033, 0.5949], ["C", 0.4983, 0.8376, 0.5943], ["C", 0.5011, 0.3375, 0.5935], ["C", 0.6658, 0.6694, 0.5949], ["C", 0.8346, 0.0024, 0.5945], ["C", 0.6689, 0.1713, 0.5947], ["C", 0.8328, 0.5021, 0.5953], ["C", 0.9985, 0.8329, 0.5945], ["C", 0.0023, 0.3385, 0.5951], ["Si", 0.1664, 0.6667, 0.5524], ["Si", 0.3342, 0.0013, 0.5522], ["Si", 0.1661, 0.1664, 0.5526], ["Si", 0.3332, 0.5005, 0.5526], ["Si", 0.4994, 0.834, 0.5524], ["Si", 0.5002, 0.334, 0.552], ["Si", 0.6665, 0.667, 0.5526], ["Si", 0.8337, 0.0004, 0.5524], ["Si", 0.6668, 0.1674, 0.5525], ["Si", 0.8333, 0.5004, 0.5528], ["Si", 0.9993, 0.833, 0.5525], ["Si", 0.0004, 0.3345, 0.5527], ["C", 0.1667, 0.5, 0.5386], ["C", 0.3333, 0.8333, 0.5386], ["C", 0.1667, 1.0, 0.5386], ["C", 0.3333, 0.3333, 0.5386], ["C", 0.5, 0.6667, 0.5386], ["C", 0.5, 0.1667, 0.5386], ["C", 0.6667, 0.5, 0.5386], ["C", 0.8333, 0.8333, 0.5386], ["C", 0.6667, 1.0, 0.5386], ["C", 0.8333, 0.3333, 0.5386], ["C", 0.0, 0.6667, 0.5386], ["C", 0.0, 0.1667, 0.5386], ["Si", 0.1667, 0.5, 0.4966], ["Si", 0.3333, 0.8333, 0.4966], ["Si", 0.1667, 1.0, 0.4966], ["Si", 0.3333, 0.3333, 0.4966], ["Si", 0.5, 0.6667, 0.4966], ["Si", 0.5, 0.1667, 0.4966], ["Si", 0.6667, 0.5, 0.4966], ["Si", 0.8333, 0.8333, 0.4966], ["Si", 0.6667, 1.0, 0.4966], ["Si", 0.8333, 0.3333, 0.4966], ["Si", 0.0, 0.6667, 0.4966], ["Si", 0.0, 0.1667, 0.4966], ["C", 0.1667, 0.6667, 0.4826], ["C", 0.3333, 0.0, 0.4826], ["C", 0.1667, 0.1667, 0.4826], ["C", 0.3333, 0.5, 0.4826], ["C", 0.5, 0.8333, 0.4826], ["C", 0.5, 0.3333, 0.4826], ["C", 0.6667, 0.6667, 0.4826], ["C", 0.8333, 0.0, 0.4826], ["C", 0.6667, 0.1667, 0.4826], ["C", 0.8333, 0.5, 0.4826], ["C", 0.0, 0.8333, 0.4826], ["C", 0.0, 0.3333, 0.4826], ["Si", 0.1667, 0.6667, 0.4407], ["Si", 0.3333, 0.0, 0.4407], ["Si", 0.1667, 0.1667, 0.4407], ["Si", 0.3333, 0.5, 0.4407], ["Si", 0.5, 0.8333, 0.4407], ["Si", 0.5, 0.3333, 0.4407], ["Si", 0.6667, 0.6667, 0.4407], ["Si", 0.8333, 0.0, 0.4407], ["Si", 0.6667, 0.1667, 0.4407], ["Si", 0.8333, 0.5, 0.4407], ["Si", 0.0, 0.8333, 0.4407], ["Si", 0.0, 0.3333, 0.4407], ["C", 1.0, 0.5, 0.4268], ["C", 0.1667, 0.8333, 0.4268], ["C", 0.0, 0.0, 0.4268], ["C", 0.1667, 0.3333, 0.4268], ["C", 0.3333, 0.6667, 0.4268], ["C", 0.3333, 0.1667, 0.4268], ["C", 0.5, 0.5, 0.4268], ["C", 0.6667, 0.8333, 0.4268], ["C", 0.5, 1.0, 0.4268], ["C", 0.6667, 0.3333, 0.4268], ["C", 0.8333, 0.6667, 0.4268], ["C", 0.8333, 0.1667, 0.4268], ["Si", 1.0, 0.5, 0.3848], ["Si", 0.1667, 0.8333, 0.3848], ["Si", 0.0, 0.0, 0.3848], ["Si", 0.1667, 0.3333, 0.3848], ["Si", 0.3333, 0.6667, 0.3848], ["Si", 0.3333, 0.1667, 0.3848], ["Si", 0.5, 0.5, 0.3848], ["Si", 0.6667, 0.8333, 0.3848], ["Si", 0.5, 1.0, 0.3848], ["Si", 0.6667, 0.3333, 0.3848], ["Si", 0.8333, 0.6667, 0.3848], ["Si", 0.8333, 0.1667, 0.3848], ["C", 0.1667, 0.6667, 0.3708], ["C", 0.3333, 0.0, 0.3708], ["C", 0.1667, 0.1667, 0.3708], ["C", 0.3333, 0.5, 0.3708], ["C", 0.5, 0.8333, 0.3708], ["C", 0.5, 0.3333, 0.3708], ["C", 0.6667, 0.6667, 0.3708], ["C", 0.8333, 0.0, 0.3708], ["C", 0.6667, 0.1667, 0.3708], ["C", 0.8333, 0.5, 0.3708], ["C", 0.0, 0.8333, 0.3708], ["C", 0.0, 0.3333, 0.3708], ["H", 0.1667, 0.6667, 0.347], ["H", 0.3333, 0.0, 0.347], ["H", 0.1667, 0.1667, 0.347], ["H", 0.3333, 0.5, 0.347], ["H", 0.5, 0.8333, 0.347], ["H", 0.5, 0.3333, 0.347], ["H", 0.6667, 0.6667, 0.347], ["H", 0.8333, 0.0, 0.347], ["H", 0.6667, 0.1667, 0.347], ["H", 0.8333, 0.5, 0.347], ["H", 0.0, 0.8333, 0.347], ["H", 0.0, 0.3333, 0.347], ["Si", 0.9992, 0.5021, 0.9974], ["Si", 0.1665, 0.8363, 0.999], ["Si", 0.0011, 0.003, 0.9994], ["Si", 0.1699, 0.3365, 0.9994], ["Si", 0.3342, 0.666, 0.9989], ["Si", 0.3417, 0.1709, 0.999], ["Si", 0.5038, 0.5042, 0.001], ["Si", 0.6692, 0.835, 0.9992], ["Si", 0.5012, 0.0007, 0.0009], ["Si", 0.6688, 0.3358, 0.0016], ["Si", 0.8336, 0.6694, 0.999], ["Si", 0.8323, 0.1676, 0.9984], ["C", 0.167, 0.6681, 0.0124], ["C", 0.3345, 0.0014, 0.0135], ["C", 0.1713, 0.1687, 0.0126], ["C", 0.3347, 0.502, 0.0141], ["C", 0.5009, 0.8339, 0.0132], ["C", 0.5024, 0.3358, 0.0146], ["C", 0.6694, 0.6704, 0.0141], ["C", 0.8349, 0.0034, 0.0134], ["C", 0.668, 0.1672, 0.0141], ["C", 0.8351, 0.5031, 0.0135], ["C", 0.001, 0.836, 0.0134], ["C", 0.9999, 0.3347, 0.0123], ["Si", 0.1664, 0.6666, 0.0551], ["Si", 0.3332, 0.0, 0.0558], ["Si", 0.1677, 0.1668, 0.0553], ["Si", 0.3332, 0.5004, 0.0558], ["Si", 0.5001, 0.8331, 0.0557], ["Si", 0.5001, 0.3336, 0.0562], ["Si", 0.6675, 0.6676, 0.0559], ["Si", 0.8337, 0.0008, 0.0555], ["Si", 0.6673, 0.1665, 0.0561], ["Si", 0.834, 0.501, 0.0556], ["Si", 0.0001, 0.8337, 0.0555], ["Si", 0.9997, 0.3336, 0.0551], ["C", 0.1667, 0.5, 0.0697], ["C", 0.3333, 0.8333, 0.0697], ["C", 0.1667, 1.0, 0.0697], ["C", 0.3333, 0.3333, 0.0697], ["C", 0.5, 0.6667, 0.0697], ["C", 0.5, 0.1667, 0.0697], ["C", 0.6667, 0.5, 0.0697], ["C", 0.8333, 0.8333, 0.0697], ["C", 0.6667, 1.0, 0.0697], ["C", 0.8333, 0.3333, 0.0697], ["C", 0.0, 0.6667, 0.0697], ["C", 0.0, 0.1667, 0.0697], ["Si", 0.1667, 0.5, 0.1118], ["Si", 0.3333, 0.8333, 0.1118], ["Si", 0.1667, 1.0, 0.1118], ["Si", 0.3333, 0.3333, 0.1118], ["Si", 0.5, 0.6667, 0.1118], ["Si", 0.5, 0.1667, 0.1118], ["Si", 0.6667, 0.5, 0.1118], ["Si", 0.8333, 0.8333, 0.1118], ["Si", 0.6667, 1.0, 0.1118], ["Si", 0.8333, 0.3333, 0.1118], ["Si", 0.0, 0.6667, 0.1118], ["Si", 0.0, 0.1667, 0.1118], ["C", 0.1667, 0.6667, 0.1258], ["C", 0.3333, 0.0, 0.1258], ["C", 0.1667, 0.1667, 0.1258], ["C", 0.3333, 0.5, 0.1258], ["C", 0.5, 0.8333, 0.1258], ["C", 0.5, 0.3333, 0.1258], ["C", 0.6667, 0.6667, 0.1258], ["C", 0.8333, 0.0, 0.1258], ["C", 0.6667, 0.1667, 0.1258], ["C", 0.8333, 0.5, 0.1258], ["C", 0.0, 0.8333, 0.1258], ["C", 0.0, 0.3333, 0.1258], ["Si", 0.1667, 0.6667, 0.1677], ["Si", 0.3333, 0.0, 0.1677], ["Si", 0.1667, 0.1667, 0.1677], ["Si", 0.3333, 0.5, 0.1677], ["Si", 0.5, 0.8333, 0.1677], ["Si", 0.5, 0.3333, 0.1677], ["Si", 0.6667, 0.6667, 0.1677], ["Si", 0.8333, 0.0, 0.1677], ["Si", 0.6667, 0.1667, 0.1677], ["Si", 0.8333, 0.5, 0.1677], ["Si", 0.0, 0.8333, 0.1677], ["Si", 0.0, 0.3333, 0.1677], ["C", 1.0, 0.5, 0.1815], ["C", 0.1667, 0.8333, 0.1815], ["C", 0.0, 0.0, 0.1815], ["C", 0.1667, 0.3333, 0.1815], ["C", 0.3333, 0.6667, 0.1815], ["C", 0.3333, 0.1667, 0.1815], ["C", 0.5, 0.5, 0.1815], ["C", 0.6667, 0.8333, 0.1815], ["C", 0.5, 1.0, 0.1815], ["C", 0.6667, 0.3333, 0.1815], ["C", 0.8333, 0.6667, 0.1815], ["C", 0.8333, 0.1667, 0.1815], ["Si", 1.0, 0.5, 0.2236], ["Si", 0.1667, 0.8333, 0.2236], ["Si", 0.0, 0.0, 0.2236], ["Si", 0.1667, 0.3333, 0.2236], ["Si", 0.3333, 0.6667, 0.2236], ["Si", 0.3333, 0.1667, 0.2236], ["Si", 0.5, 0.5, 0.2236], ["Si", 0.6667, 0.8333, 0.2236], ["Si", 0.5, 1.0, 0.2236], ["Si", 0.6667, 0.3333, 0.2236], ["Si", 0.8333, 0.6667, 0.2236], ["Si", 0.8333, 0.1667, 0.2236], ["C", 0.1667, 0.6667, 0.2376], ["C", 0.3333, 0.0, 0.2376], ["C", 0.1667, 0.1667, 0.2376], ["C", 0.3333, 0.5, 0.2376], ["C", 0.5, 0.8333, 0.2376], ["C", 0.5, 0.3333, 0.2376], ["C", 0.6667, 0.6667, 0.2376], ["C", 0.8333, 0.0, 0.2376], ["C", 0.6667, 0.1667, 0.2376], ["C", 0.8333, 0.5, 0.2376], ["C", 0.0, 0.8333, 0.2376], ["C", 0.0, 0.3333, 0.2376], ["H", 0.1667, 0.6667, 0.2613], ["H", 0.3333, 0.0, 0.2613], ["H", 0.1667, 0.1667, 0.2613], ["H", 0.3333, 0.5, 0.2613], ["H", 0.5, 0.8333, 0.2613], ["H", 0.5, 0.3333, 0.2613], ["H", 0.6667, 0.6667, 0.2613], ["H", 0.8333, 0.0, 0.2613], ["H", 0.6667, 0.1667, 0.2613], ["H", 0.8333, 0.5, 0.2613], ["H", 0.0, 0.8333, 0.2613], ["H", 0.0, 0.3333, 0.2613], ["O", 0.1724, 0.3049, 0.8637], ["Be", 0.3555, 0.6164, 0.8033], ["Mg", 0.5924, 0.0787, 0.7776], ["Mg", 0.8283, 0.0024, 0.6705], ["O", 0.482, 0.207, 0.8652], ["O", 0.8392, 0.1722, 0.6444], ["Be", 0.6467, 0.0165, 0.7265], ["Mg", 0.7818, 0.3473, 0.7362], ["O", 0.7892, 0.3704, 0.837], ["O", 0.5045, 0.5043, 0.965], ["O", 0.6688, 0.0421, 0.8152], ["O", 0.3806, 0.5678, 0.7719], ["O", 0.5029, 0.3433, 0.6939], ["O", 0.8219, 0.6663, 0.646], ["O", 0.2971, 0.0409, 0.9053], ["Mg", 0.8367, 0.8372, 0.9389], ["Be", 0.9894, 0.9073, 0.7757], ["O", 0.1487, 0.544, 0.8543], ["O", 0.5029, 0.0083, 0.9632], ["Mg", 0.8279, 0.3448, 0.935], ["O", 0.8037, 0.549, 0.7282], ["Be", 0.5776, 0.8018, 0.8983], ["Mg", 0.8545, 0.6637, 0.8801], ["O", 0.7692, 0.1304, 0.7486], ["Mg", 0.1561, 0.0205, 0.936], ["O", 0.4893, 0.6689, 0.6936], ["O", 0.9755, 0.9208, 0.7418], ["O", 0.8629, 0.5018, 0.9033], ["O", 0.6114, 0.2791, 0.7654], ["O", 0.3571, 0.5126, 0.8288], ["O", 0.3697, 0.2893, 0.7429], ["O", 0.5776, 0.7529, 0.8082], ["O", 0.817, 0.8238, 0.6888], ["O", 0.001, 0.2954, 0.8147], ["O", 0.4861, 0.87, 0.9098], ["Be", 0.2002, 0.7085, 0.8444], ["O", 0.3347, 0.8573, 0.6927], ["Be", 0.0952, 0.326, 0.7142], ["Mg", 0.3533, 0.0556, 0.8395], ["Mg", 0.6807, 0.3652, 0.8747], ["O", 0.4982, 0.4897, 0.6452], ["Mg", 0.2678, 0.2121, 0.8856], ["Mg", 0.6845, 0.1814, 0.6687], ["Mg", 0.0108, 0.2011, 0.94], ["O", 0.3373, 0.6632, 0.9624], ["Mg", 0.8562, 0.5267, 0.6797], ["O", 0.3447, 0.8603, 0.857], ["O", 0.9725, 0.3071, 0.9058], ["Mg", 0.1669, 0.6966, 0.6697], ["Be", 0.367, 0.2318, 0.7115], ["O", 0.3287, 0.6741, 0.645], ["Mg", 0.9396, 0.0836, 0.7341], ["O", 0.9112, 0.4556, 0.7768], ["O", 0.678, 0.8435, 0.9631], ["O", 0.1606, 0.4654, 0.6968], ["Mg", 0.8059, 0.7389, 0.7271], ["O", 0.4109, 0.4054, 0.91], ["Mg", 0.7134, 0.4137, 0.8004], ["Be", 0.4074, 0.4124, 0.8147], ["Be", 0.8361, 0.9386, 0.8757], ["Be", 0.0303, 0.2143, 0.8858], ["O", 0.9955, 0.9862, 0.6458], ["O", 0.1749, 0.3405, 0.9632], ["O", 0.2789, 0.7106, 0.8088], ["Be", 0.3448, 0.8532, 0.7263], ["O", 0.8284, 0.3398, 0.694], ["Mg", 0.6565, 0.984, 0.9389], ["Mg", 0.9375, 0.2816, 0.7755], ["Mg", 0.0936, 0.167, 0.8286], ["O", 0.6439, 0.5278, 0.8726], ["Mg", 0.333, 0.0094, 0.6664], ["Be", 0.4542, 0.1367, 0.8961], ["Mg", 0.001, 0.8555, 0.8288], ["Mg", 0.0509, 0.5139, 0.8929], ["O", 0.9854, 0.5031, 0.9611], ["O", 0.5069, 0.0181, 0.6451], ["Be", 0.5164, 0.5268, 0.8897], ["O", 0.0258, 0.7911, 0.7871], ["Mg", 0.4813, 0.6953, 0.7364], ["Mg", 0.8203, 0.1987, 0.8397], ["Be", 0.5218, 0.1596, 0.9516], ["Mg", 0.4979, 0.8451, 0.6719], ["Mg", 0.5255, 0.3706, 0.9401], ["Mg", 0.5811, 0.4465, 0.7359], ["Mg", 0.6427, 0.6784, 0.6672], ["O", 0.5798, 0.2152, 0.9182], ["O", 0.1721, 0.335, 0.6453], ["O", 0.1997, 0.7244, 0.906], ["O", 0.9769, 0.8144, 0.9101], ["Mg", 0.1461, 0.8744, 0.8829], ["O", 0.6693, 0.0125, 0.6937], ["Mg", 0.2342, 0.8385, 0.7856], ["O", 0.0863, 0.1332, 0.9087], ["O", 0.0041, 0.5149, 0.6462], ["O", 0.1622, 0.0249, 0.8487], ["O", 0.3949, 0.0274, 0.7971], ["Mg", 0.1235, 0.8996, 0.7168], ["Mg", 0.9938, 0.3424, 0.669], ["O", 0.9605, 0.992, 0.7992], ["Be", 0.2254, 0.4536, 0.8505], ["O", 0.8372, 0.6775, 0.9629], ["Mg", 0.9952, 0.48, 0.8228], ["Mg", 0.343, 0.495, 0.943], ["O", 0.6569, 0.3196, 0.9652], ["Mg", 0.2608, 0.3573, 0.7664], ["O", 0.293, 0.2654, 0.8024], ["O", 0.6586, 0.8433, 0.6438], ["Mg", 0.4053, 0.2019, 0.7782], ["O", 0.1845, 0.8512, 0.6424], ["O", 0.8235, 0.1658, 0.9608], ["O", 0.0119, 0.7403, 0.6883], ["O", 0.4977, 0.9039, 0.7425], ["Mg", 0.3258, 0.5173, 0.6704], ["O", 0.0766, 0.2853, 0.7474], ["Mg", 0.3258, 0.8207, 0.9421], ["Be", 0.5601, 0.625, 0.7837], ["O", 0.5722, 0.4961, 0.804], ["O", 0.1678, 0.8423, 0.9621], ["Mg", 0.7744, 0.9302, 0.8181], ["O", 0.0486, 0.7166, 0.8489], ["O", 0.2487, 0.0868, 0.6975], ["O", 0.6473, 0.3348, 0.6453], ["O", 0.8148, 0.8144, 0.8513], ["O", 0.999, 0.0086, 0.9627], ["Mg", 0.6043, 0.6458, 0.8431], ["Mg", 0.9877, 0.6397, 0.7555], ["Be", 0.9262, 0.799, 0.669], ["Be", 0.3494, 0.8099, 0.8897], ["O", 0.5061, 0.663, 0.8808], ["O", 0.3497, 0.1895, 0.6442], ["O", 0.7436, 0.899, 0.9053], ["Be", 0.5042, 0.3412, 0.6591], ["O", 0.1991, 0.7998, 0.7432], ["O", 0.6317, 0.6531, 0.7513], ["Mg", 0.991, 0.672, 0.9382], ["Mg", 0.1535, 0.1568, 0.6675], ["Mg", 0.4793, 0.8684, 0.8246], ["O", 0.3699, 0.1727, 0.9621], ["O", 0.01, 0.1769, 0.6946], ["O", 0.898, 0.0883, 0.8602]]}, "structure_after_r2scan": {"lattice_angstrom": [[9.228, 5.328, 0.0], [-9.228, 5.328, 0.0], [0.0, 0.0, 45.046]], "sites_fractional": [["Si", 0.9998, 0.5028, 0.6096], ["Si", 0.1677, 0.8367, 0.6074], ["Si", 0.997, 0.9958, 0.6088], ["Si", 0.1667, 0.3331, 0.6089], ["Si", 0.3306, 0.6684, 0.6089], ["Si", 0.3351, 0.1702, 0.6075], ["Si", 0.4982, 0.4985, 0.6083], ["Si", 0.6633, 0.8352, 0.608], ["Si", 0.5005, 0.0034, 0.6087], ["Si", 0.6644, 0.3343, 0.6088], ["Si", 0.8308, 0.6658, 0.6092], ["Si", 0.8344, 0.1673, 0.6082], ["C", 0.165, 0.6673, 0.5945], ["C", 0.3349, 0.0037, 0.5941], ["C", 0.1648, 0.1654, 0.5951], ["C", 0.3327, 0.5011, 0.5952], ["C", 0.4973, 0.8349, 0.5947], ["C", 0.5004, 0.3352, 0.5938], ["C", 0.6648, 0.6672, 0.5951], ["C", 0.8327, 1.0, 0.5946], ["C", 0.6677, 0.169, 0.5949], ["C", 0.8321, 0.5002, 0.5955], ["C", 0.9974, 0.8313, 0.5946], ["C", 0.0009, 0.3357, 0.5953], ["Si", 0.1662, 0.6663, 0.5526], ["Si", 0.3339, 0.0008, 0.5523], ["Si", 0.166, 0.1661, 0.5527], ["Si", 0.3332, 0.5002, 0.5528], ["Si", 0.4992, 0.8336, 0.5526], ["Si", 0.5002, 0.3336, 0.5522], ["Si", 0.6663, 0.6666, 0.5527], ["Si", 0.8333, 0.9999, 0.5526], ["Si", 0.6667, 0.1671, 0.5527], ["Si", 0.8332, 0.5, 0.5529], ["Si", 0.9991, 0.8326, 0.5526], ["Si", 0.0003, 0.334, 0.5529], ["C", 0.1667, 0.5, 0.5386], ["C", 0.3333, 0.8333, 0.5386], ["C", 0.1667, 1.0, 0.5386], ["C", 0.3333, 0.3333, 0.5386], ["C", 0.5, 0.6667, 0.5386], ["C", 0.5, 0.1667, 0.5386], ["C", 0.6667, 0.5, 0.5386], ["C", 0.8333, 0.8333, 0.5386], ["C", 0.6667, 1.0, 0.5386], ["C", 0.8333, 0.3333, 0.5386], ["C", 0.0, 0.6667, 0.5386], ["C", 0.0, 0.1667, 0.5386], ["Si", 0.1667, 0.5, 0.4966], ["Si", 0.3333, 0.8333, 0.4966], ["Si", 0.1667, 1.0, 0.4966], ["Si", 0.3333, 0.3333, 0.4966], ["Si", 0.5, 0.6667, 0.4966], ["Si", 0.5, 0.1667, 0.4966], ["Si", 0.6667, 0.5, 0.4966], ["Si", 0.8333, 0.8333, 0.4966], ["Si", 0.6667, 1.0, 0.4966], ["Si", 0.8333, 0.3333, 0.4966], ["Si", 0.0, 0.6667, 0.4966], ["Si", 0.0, 0.1667, 0.4966], ["C", 0.1667, 0.6667, 0.4826], ["C", 0.3333, 0.0, 0.4826], ["C", 0.1667, 0.1667, 0.4826], ["C", 0.3333, 0.5, 0.4826], ["C", 0.5, 0.8333, 0.4826], ["C", 0.5, 0.3333, 0.4826], ["C", 0.6667, 0.6667, 0.4826], ["C", 0.8333, 0.0, 0.4826], ["C", 0.6667, 0.1667, 0.4826], ["C", 0.8333, 0.5, 0.4826], ["C", 0.0, 0.8333, 0.4826], ["C", 0.0, 0.3333, 0.4826], ["Si", 0.1667, 0.6667, 0.4407], ["Si", 0.3333, 0.0, 0.4407], ["Si", 0.1667, 0.1667, 0.4407], ["Si", 0.3333, 0.5, 0.4407], ["Si", 0.5, 0.8333, 0.4407], ["Si", 0.5, 0.3333, 0.4407], ["Si", 0.6667, 0.6667, 0.4407], ["Si", 0.8333, 0.0, 0.4407], ["Si", 0.6667, 0.1667, 0.4407], ["Si", 0.8333, 0.5, 0.4407], ["Si", 0.0, 0.8333, 0.4407], ["Si", 0.0, 0.3333, 0.4407], ["C", 1.0, 0.5, 0.4268], ["C", 0.1667, 0.8333, 0.4268], ["C", 0.0, 0.0, 0.4268], ["C", 0.1667, 0.3333, 0.4268], ["C", 0.3333, 0.6667, 0.4268], ["C", 0.3333, 0.1667, 0.4268], ["C", 0.5, 0.5, 0.4268], ["C", 0.6667, 0.8333, 0.4268], ["C", 0.5, 1.0, 0.4268], ["C", 0.6667, 0.3333, 0.4268], ["C", 0.8333, 0.6667, 0.4268], ["C", 0.8333, 0.1667, 0.4268], ["Si", 1.0, 0.5, 0.3848], ["Si", 0.1667, 0.8333, 0.3848], ["Si", 0.0, 0.0, 0.3848], ["Si", 0.1667, 0.3333, 0.3848], ["Si", 0.3333, 0.6667, 0.3848], ["Si", 0.3333, 0.1667, 0.3848], ["Si", 0.5, 0.5, 0.3848], ["Si", 0.6667, 0.8333, 0.3848], ["Si", 0.5, 1.0, 0.3848], ["Si", 0.6667, 0.3333, 0.3848], ["Si", 0.8333, 0.6667, 0.3848], ["Si", 0.8333, 0.1667, 0.3848], ["C", 0.1667, 0.6667, 0.3708], ["C", 0.3333, 0.0, 0.3708], ["C", 0.1667, 0.1667, 0.3708], ["C", 0.3333, 0.5, 0.3708], ["C", 0.5, 0.8333, 0.3708], ["C", 0.5, 0.3333, 0.3708], ["C", 0.6667, 0.6667, 0.3708], ["C", 0.8333, 0.0, 0.3708], ["C", 0.6667, 0.1667, 0.3708], ["C", 0.8333, 0.5, 0.3708], ["C", 0.0, 0.8333, 0.3708], ["C", 0.0, 0.3333, 0.3708], ["H", 0.1667, 0.6667, 0.347], ["H", 0.3333, 0.0, 0.347], ["H", 0.1667, 0.1667, 0.347], ["H", 0.3333, 0.5, 0.347], ["H", 0.5, 0.8333, 0.347], ["H", 0.5, 0.3333, 0.347], ["H", 0.6667, 0.6667, 0.347], ["H", 0.8333, 0.0, 0.347], ["H", 0.6667, 0.1667, 0.347], ["H", 0.8333, 0.5, 0.347], ["H", 0.0, 0.8333, 0.347], ["H", 0.0, 0.3333, 0.347], ["Si", 0.9978, 0.4973, 0.9981], ["Si", 0.1648, 0.8317, 0.9994], ["Si", 0.9999, 0.9987, 0.9997], ["Si", 0.1683, 0.3329, 0.9995], ["Si", 0.333, 0.6632, 0.9992], ["Si", 0.3399, 0.1667, 0.9992], ["Si", 0.502, 0.5011, 0.001], ["Si", 0.6684, 0.8313, 0.9996], ["Si", 0.5001, 0.9968, 0.0012], ["Si", 0.6671, 0.3322, 0.0015], ["Si", 0.832, 0.6649, 0.9994], ["Si", 0.8316, 0.1636, 0.9988], ["C", 0.1657, 0.6646, 0.0127], ["C", 0.3333, 0.9978, 0.0136], ["C", 0.17, 0.1655, 0.0126], ["C", 0.3332, 0.4988, 0.0141], ["C", 0.5002, 0.8308, 0.0134], ["C", 0.5011, 0.333, 0.0145], ["C", 0.6679, 0.6666, 0.0143], ["C", 0.8342, 0.0001, 0.0136], ["C", 0.667, 0.1643, 0.0141], ["C", 0.8336, 0.499, 0.0137], ["C", 0.9998, 0.8324, 0.0136], ["C", 0.999, 0.3311, 0.0126], ["Si", 0.1661, 0.666, 0.0552], ["Si", 0.3329, 0.9995, 0.0557], ["Si", 0.1676, 0.1664, 0.0553], ["Si", 0.333, 0.4999, 0.0558], ["Si", 0.4999, 0.8326, 0.0556], ["Si", 0.4998, 0.3332, 0.0561], ["Si", 0.6671, 0.6669, 0.0558], ["Si", 0.8335, 0.0002, 0.0556], ["Si", 0.6671, 0.1661, 0.056], ["Si", 0.8335, 0.5001, 0.0556], ["Si", 0.9998, 0.8331, 0.0555], ["Si", 0.9995, 0.3328, 0.0551], ["C", 0.1667, 0.5, 0.0697], ["C", 0.3333, 0.8333, 0.0697], ["C", 0.1667, 1.0, 0.0697], ["C", 0.3333, 0.3333, 0.0697], ["C", 0.5, 0.6667, 0.0697], ["C", 0.5, 0.1667, 0.0697], ["C", 0.6667, 0.5, 0.0697], ["C", 0.8333, 0.8333, 0.0697], ["C", 0.6667, 1.0, 0.0697], ["C", 0.8333, 0.3333, 0.0697], ["C", 0.0, 0.6667, 0.0697], ["C", 0.0, 0.1667, 0.0697], ["Si", 0.1667, 0.5, 0.1118], ["Si", 0.3333, 0.8333, 0.1118], ["Si", 0.1667, 1.0, 0.1118], ["Si", 0.3333, 0.3333, 0.1118], ["Si", 0.5, 0.6667, 0.1118], ["Si", 0.5, 0.1667, 0.1118], ["Si", 0.6667, 0.5, 0.1118], ["Si", 0.8333, 0.8333, 0.1118], ["Si", 0.6667, 1.0, 0.1118], ["Si", 0.8333, 0.3333, 0.1118], ["Si", 0.0, 0.6667, 0.1118], ["Si", 0.0, 0.1667, 0.1118], ["C", 0.1667, 0.6667, 0.1258], ["C", 0.3333, 0.0, 0.1258], ["C", 0.1667, 0.1667, 0.1258], ["C", 0.3333, 0.5, 0.1258], ["C", 0.5, 0.8333, 0.1258], ["C", 0.5, 0.3333, 0.1258], ["C", 0.6667, 0.6667, 0.1258], ["C", 0.8333, 0.0, 0.1258], ["C", 0.6667, 0.1667, 0.1258], ["C", 0.8333, 0.5, 0.1258], ["C", 0.0, 0.8333, 0.1258], ["C", 0.0, 0.3333, 0.1258], ["Si", 0.1667, 0.6667, 0.1677], ["Si", 0.3333, 0.0, 0.1677], ["Si", 0.1667, 0.1667, 0.1677], ["Si", 0.3333, 0.5, 0.1677], ["Si", 0.5, 0.8333, 0.1677], ["Si", 0.5, 0.3333, 0.1677], ["Si", 0.6667, 0.6667, 0.1677], ["Si", 0.8333, 0.0, 0.1677], ["Si", 0.6667, 0.1667, 0.1677], ["Si", 0.8333, 0.5, 0.1677], ["Si", 0.0, 0.8333, 0.1677], ["Si", 0.0, 0.3333, 0.1677], ["C", 1.0, 0.5, 0.1815], ["C", 0.1667, 0.8333, 0.1815], ["C", 0.0, 0.0, 0.1815], ["C", 0.1667, 0.3333, 0.1815], ["C", 0.3333, 0.6667, 0.1815], ["C", 0.3333, 0.1667, 0.1815], ["C", 0.5, 0.5, 0.1815], ["C", 0.6667, 0.8333, 0.1815], ["C", 0.5, 1.0, 0.1815], ["C", 0.6667, 0.3333, 0.1815], ["C", 0.8333, 0.6667, 0.1815], ["C", 0.8333, 0.1667, 0.1815], ["Si", 1.0, 0.5, 0.2236], ["Si", 0.1667, 0.8333, 0.2236], ["Si", 0.0, 0.0, 0.2236], ["Si", 0.1667, 0.3333, 0.2236], ["Si", 0.3333, 0.6667, 0.2236], ["Si", 0.3333, 0.1667, 0.2236], ["Si", 0.5, 0.5, 0.2236], ["Si", 0.6667, 0.8333, 0.2236], ["Si", 0.5, 1.0, 0.2236], ["Si", 0.6667, 0.3333, 0.2236], ["Si", 0.8333, 0.6667, 0.2236], ["Si", 0.8333, 0.1667, 0.2236], ["C", 0.1667, 0.6667, 0.2376], ["C", 0.3333, 0.0, 0.2376], ["C", 0.1667, 0.1667, 0.2376], ["C", 0.3333, 0.5, 0.2376], ["C", 0.5, 0.8333, 0.2376], ["C", 0.5, 0.3333, 0.2376], ["C", 0.6667, 0.6667, 0.2376], ["C", 0.8333, 0.0, 0.2376], ["C", 0.6667, 0.1667, 0.2376], ["C", 0.8333, 0.5, 0.2376], ["C", 0.0, 0.8333, 0.2376], ["C", 0.0, 0.3333, 0.2376], ["H", 0.1667, 0.6667, 0.2613], ["H", 0.3333, 0.0, 0.2613], ["H", 0.1667, 0.1667, 0.2613], ["H", 0.3333, 0.5, 0.2613], ["H", 0.5, 0.8333, 0.2613], ["H", 0.5, 0.3333, 0.2613], ["H", 0.6667, 0.6667, 0.2613], ["H", 0.8333, 0.0, 0.2613], ["H", 0.6667, 0.1667, 0.2613], ["H", 0.8333, 0.5, 0.2613], ["H", 0.0, 0.8333, 0.2613], ["H", 0.0, 0.3333, 0.2613], ["O", 0.1717, 0.2819, 0.8633], ["Be", 0.3309, 0.5804, 0.8024], ["Mg", 0.5874, 0.0532, 0.7791], ["Mg", 0.8269, 0.9944, 0.6702], ["O", 0.4701, 0.1863, 0.8665], ["O", 0.8372, 0.1669, 0.6447], ["Be", 0.6432, 0.9981, 0.7271], ["Mg", 0.7777, 0.3306, 0.737], ["O", 0.7821, 0.3473, 0.8382], ["O", 0.5, 0.4994, 0.9651], ["O", 0.6608, 0.0167, 0.8173], ["O", 0.3749, 0.547, 0.7719], ["O", 0.5007, 0.334, 0.6938], ["O", 0.8196, 0.6603, 0.6463], ["O", 0.2976, 0.0122, 0.9074], ["Mg", 0.8351, 0.8264, 0.9396], ["Be", 0.9888, 0.8879, 0.7765], ["O", 0.1457, 0.5212, 0.855], ["O", 0.5021, 0.0017, 0.9635], ["Mg", 0.8263, 0.3325, 0.9364], ["O", 0.7983, 0.5319, 0.7295], ["Be", 0.5794, 0.7894, 0.8979], ["Mg", 0.8521, 0.6439, 0.8811], ["O", 0.7658, 0.1044, 0.7498], ["Mg", 0.1552, 0.0045, 0.9369], ["O", 0.4853, 0.66, 0.694], ["O", 0.9765, 0.9039, 0.7427], ["O", 0.8619, 0.4841, 0.9042], ["O", 0.609, 0.2542, 0.7665], ["O", 0.349, 0.49, 0.8279], ["O", 0.3718, 0.2731, 0.7431], ["O", 0.5907, 0.7358, 0.8088], ["O", 0.8145, 0.8136, 0.69], ["O", 0.996, 0.2755, 0.8155], ["O", 0.4866, 0.8555, 0.9098], ["Be", 0.196, 0.6847, 0.8448], ["O", 0.3298, 0.8513, 0.6932], ["Be", 0.0899, 0.3083, 0.7149], ["Mg", 0.3539, 0.0308, 0.8398], ["Mg", 0.6736, 0.3435, 0.8764], ["O", 0.4963, 0.4849, 0.6455], ["Mg", 0.2689, 0.1908, 0.8848], ["Mg", 0.6823, 0.1718, 0.6691], ["Mg", 0.012, 0.1868, 0.9402], ["O", 0.3352, 0.6605, 0.9628], ["Mg", 0.8486, 0.5089, 0.6785], ["O", 0.3421, 0.8348, 0.8571], ["O", 0.973, 0.2871, 0.9054], ["Mg", 0.1625, 0.6917, 0.6691], ["Be", 0.3662, 0.2201, 0.7113], ["O", 0.3255, 0.6692, 0.6455], ["Mg", 0.9359, 0.0637, 0.734], ["O", 0.9067, 0.4345, 0.7771], ["O", 0.6779, 0.8375, 0.9636], ["O", 0.1589, 0.45, 0.6983], ["Mg", 0.8049, 0.7237, 0.7279], ["O", 0.4047, 0.3948, 0.9104], ["Mg", 0.7092, 0.3901, 0.8008], ["Be", 0.4046, 0.3922, 0.8146], ["Be", 0.8398, 0.9174, 0.8764], ["Be", 0.0324, 0.1949, 0.886], ["O", 0.9923, 0.9866, 0.6455], ["O", 0.1719, 0.3348, 0.9633], ["O", 0.2718, 0.6854, 0.8089], ["Be", 0.3415, 0.8373, 0.7266], ["O", 0.8261, 0.3276, 0.6948], ["Mg", 0.6539, 0.9737, 0.9392], ["Mg", 0.9336, 0.2606, 0.7761], ["Mg", 0.093, 0.1453, 0.8286], ["O", 0.6397, 0.5084, 0.8742], ["Mg", 0.3311, 0.0043, 0.6661], ["Be", 0.4512, 0.1138, 0.8971], ["Mg", 0.0018, 0.8343, 0.8295], ["Mg", 0.0492, 0.494, 0.8937], ["O", 0.9826, 0.4933, 0.9619], ["O", 0.5042, 0.0124, 0.6455], ["Be", 0.5116, 0.5131, 0.8898], ["O", 0.0215, 0.7689, 0.7877], ["Mg", 0.4764, 0.6776, 0.7369], ["Mg", 0.8169, 0.1774, 0.8407], ["Be", 0.5229, 0.1527, 0.9517], ["Mg", 0.4941, 0.8377, 0.6721], ["Mg", 0.5158, 0.3609, 0.9411], ["Mg", 0.5792, 0.4341, 0.7357], ["Mg", 0.6392, 0.6717, 0.6675], ["O", 0.5807, 0.1987, 0.918], ["O", 0.1695, 0.33, 0.6456], ["O", 0.1992, 0.7033, 0.9063], ["O", 0.9745, 0.7972, 0.9105], ["Mg", 0.1445, 0.8521, 0.8837], ["O", 0.6649, 0.0028, 0.694], ["Mg", 0.2304, 0.8169, 0.786], ["O", 0.0889, 0.1158, 0.9089], ["O", 0.0015, 0.5072, 0.6467], ["O", 0.1634, 0.0014, 0.8498], ["O", 0.3889, 0.0064, 0.797], ["Mg", 0.1253, 0.8856, 0.7169], ["Mg", 0.9933, 0.333, 0.6695], ["O", 0.9627, 0.9728, 0.8004], ["Be", 0.2196, 0.4294, 0.8502], ["O", 0.835, 0.6687, 0.9634], ["Mg", 0.9886, 0.4596, 0.824], ["Mg", 0.3388, 0.4914, 0.9433], ["O", 0.6535, 0.3133, 0.9649], ["Mg", 0.258, 0.3351, 0.7663], ["O", 0.2914, 0.2447, 0.8023], ["O", 0.6565, 0.8371, 0.6443], ["Mg", 0.4032, 0.1804, 0.7781], ["O", 0.1789, 0.8476, 0.643], ["O", 0.8236, 0.159, 0.9611], ["O", 0.0047, 0.7237, 0.6894], ["O", 0.4931, 0.8847, 0.7427], ["Mg", 0.3222, 0.5098, 0.6706], ["O", 0.0731, 0.2645, 0.748], ["Mg", 0.3243, 0.8178, 0.9417], ["Be", 0.5623, 0.6102, 0.7846], ["O", 0.5705, 0.476, 0.8047], ["O", 0.1645, 0.834, 0.9624], ["Mg", 0.7788, 0.9146, 0.8198], ["O", 0.0457, 0.6919, 0.8491], ["O", 0.245, 0.0765, 0.6978], ["O", 0.6489, 0.3324, 0.6458], ["O", 0.8187, 0.792, 0.8526], ["O", 0.9981, 0.0008, 0.963], ["Mg", 0.6109, 0.6257, 0.843], ["Mg", 0.984, 0.6198, 0.7558], ["Be", 0.9184, 0.7808, 0.6707], ["Be", 0.3483, 0.7867, 0.8898], ["O", 0.5069, 0.6521, 0.8794], ["O", 0.3485, 0.1853, 0.6445], ["O", 0.7439, 0.8822, 0.9053], ["Be", 0.5024, 0.3359, 0.6589], ["O", 0.1958, 0.7804, 0.7436], ["O", 0.6283, 0.6371, 0.7516], ["Mg", 0.9861, 0.6572, 0.9391], ["Mg", 0.1516, 0.1496, 0.6674], ["Mg", 0.4791, 0.8313, 0.8262], ["O", 0.368, 0.1661, 0.9622], ["O", 0.0053, 0.163, 0.6949], ["O", 0.8964, 0.0642, 0.8599]]}, "definitions": "The barrier for holes is the channel's valence edge less the insulator's, and that for electrons is the insulator's conduction edge less the channel's. By our own rule, the glass's valence edge passes over one filled level for every 20 anions, which in oxides usually puts it 0.2 to 0.7 eV under the highest, and with nitrogen can put it further. Its conduction edge passes over up to as many empty levels that are spread over fewer than ten atoms.", "run_times": ["r²SCAN and HSE06 on the channel's crystal (8 atoms): 8 s on 16 vCPUs (Intel Xeon).", "melt, quench and vibrations of the glass with PET-MAD, 6 runs (140 atoms): 1,816 to 5,240 s each on 4 vCPUs (AMD EPYC, Intel Xeon).", "r²SCAN relaxation of the glass in the DFT code, 6 runs (140 atoms): 173 to 536 s each on 16 vCPUs (AMD EPYC, Intel Xeon).", "levels of the glass in the DFT code, once with HSE06 and twice with dielectric-dependent PBE0, 6 runs (140 atoms): 288 to 560 s each on 16 vCPUs (AMD EPYC, Intel Xeon).", "melt and quench of the insulator on the channel with PET-MAD, 10 runs (308 atoms): 666 to 1,912 s each on 16 vCPUs (AMD EPYC, Intel Xeon).", "r²SCAN relaxation of the stack in the DFT code, 10 runs (404 atoms): 232 to 418 s each on 16 vCPUs (Intel Xeon)."]}